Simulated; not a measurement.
{"formula": "Pd4CuAu3", "space_group": "I4/mmm", "property": "optical response and colour of a metal", "method": {"name": "r²SCAN", "program": "dft", "known_error": "In our tests on 21 metals, its reflectance near 633 nm missed the measured one by 4 percentage points in the median, but by 19 to 28 in copper, TiN and AuAl₂, and in an earlier test by 38 in VN."}, "notes": ["The spectrum is that of independent particles, without local fields or spin–orbit coupling. The free electrons' damping isn't calculated, but taken as 0.1 eV. The transitions between bands are smeared by 0.1 eV, and their lifetimes, which would smooth peaks and dips, are left out.", "A reflectance is a flat surface's at normal incidence, and the colour is that of its mirror reflection in daylight. They and ε are means over polarisations. The film is free-standing and has that mean ε, and the sunlight is AM1.5G. The sphere is far smaller than the wavelength, and a value for a range is a mean over photon energy.", "r²SCAN puts the filled d bands of Au too high, so any transitions from them begin too low, in a true metal by some tenths of an eV.", "The lowest plasmon is taken as the first energy at which ε₁ rises through zero with an ε₂ under 2, or under 5 if that zero is sharp."], "values": {"unscreened_plasma_energy_of_free_electrons_eV": 6.05, "least_unscreened_plasma_energy_over_polarisations_eV": 5.83, "polarisation_of_plasmon_and_onset": "none, as they are those of the mean ε", "lowest_plasmon_eV": null, "interband_onset_eV": null, "reflectance_percent": {"450 nm": 52, "550 nm": 58, "633 nm": 63, "650 nm": 63}, "permittivity_at_633_nm": {"ε1": -8.4, "ε2": 16}, "interband_ε2": {"0.5 eV": 40, "0.75 eV": 31, "1 eV": 27, "1.25 eV": 25, "1.5 eV": 21, "2 eV": 15, "3 eV": 11, "5 eV": 5.0}, "plasmonic_quality_−ε1/ε2_at_633_nm": 0.52, "colour_CIELAB": {"L*": 81, "a*": 1, "b*": 6, "C*": 6}, "sunlight_absorbed_by_an_opaque_piece_percent": 33, "daylight_through_a_10_nm_film_percent": 29, "width_of_hyperbolic_range_eV": 0.0, "absorption_of_a_small_sphere_in_water_um2_per_um3": {"400 to 700 nm": 20, "700 to 1350 nm": 4.9}, "mean_interband_ε2_from_800_to_2500_nm": 28}, "structure": {"cell": {"a": 3.96, "c": 15.802}, "sites": [["Pd", "8g", 0, 0.5, 0.1203], ["Cu", "2a", 0, 0, 0], ["Au", "2b", 0, 0, 0.5], ["Au", "4e", 0, 0, 0.25]], "relaxed_in": "r²SCAN", "starting_structure": "a calculated one from the Alexandria database"}, "ground_state": {"method": "r²SCAN", "program": "dft", "energy_above_hull_meV_per_atom": 20, "magnetic_order": "none"}, "notes_on_the_results": {"notes": ["The free electrons' plasma energy is 6.05 eV (6.2 across c and 5.8 along c). The mean ε₁ first rises through zero at 6.96 eV, but with an ε₂ of 3.3 that is too damped to count as a plasmon. With such a loss a zero counts only if its width is under a fifth of its energy, and this one's width is 6.72 eV. The mean ε has no plasmon up to 24 eV.", "The mean ε₂ of the transitions between bands is already over 1 at 0.3 eV, the lowest energy that is looked at, so no onset is given.", "The absorption of a small sphere of it in water has no strong, clear peak between 0.5 and 5 eV, but rises to 88 μm² per μm³ by 5 eV. The sphere's plasmon needs ε₁ near −3.5 and a small ε₂.", "From 6.82 eV to 6.99 eV, ε₁ is negative for one polarisation and positive for another. But to count as hyperbolic it has to be larger in size than ε₂ in both, and no such range is 0.05 eV wide. Within that stretch it comes nearest at 6.94 eV, where ε is −0.07 + 3.3i across c and 0.07 + 3.4i along c."]}, "run_times": {"this_property": ["r²SCAN single point with independent-particle optics (8 atoms, 512 k-points, 133 bands, k·p interpolation between the k-points): 2.1 min on 4 vCPUs (AMD EPYC)."]}}